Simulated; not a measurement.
{"formula": "ScNbRuRh", "space_group": "F-43m", "property": "optical response and colour of a metal", "method": {"name": "r²SCAN", "program": "dft", "known_error": "In our tests on 21 metals, its reflectance near 633 nm missed the measured one by 4 percentage points in the median, but by 19 to 28 in copper, TiN and AuAl₂, and in an earlier test by 38 in VN."}, "notes": ["The spectrum is that of independent particles, without local fields or spin–orbit coupling. The free electrons' damping isn't calculated, but taken as 0.1 eV. The transitions between bands are smeared by 0.1 eV, and their lifetimes, which would smooth peaks and dips, are left out.", "A reflectance is a flat surface's at normal incidence, and the colour is that of its mirror reflection in daylight. They and ε are means over polarisations. The film is free-standing and has that mean ε, and the sunlight is AM1.5G. The sphere is far smaller than the wavelength, and a value for a range is a mean over photon energy. The dip is the lowest clear local minimum from 390 to 750 nm, and its place is only rough.", "The lowest plasmon is taken as the first energy at which ε₁ rises through zero with an ε₂ under 2, or under 5 if that zero is sharp. The strongest peak of energy loss can lie far higher. Over 8 eV ε₁ often grazes zero, so the plasmon can be many eV wide, and another zero could have counted. Its energy hasn't been tested against measurement."], "values": {"unscreened_plasma_energy_of_free_electrons_eV": 4.05, "lowest_plasmon_eV": 11.13, "interband_onset_eV": null, "reflectance_percent": {"450 nm": 49, "550 nm": 49, "633 nm": 50, "650 nm": 51}, "permittivity_at_633_nm": {"ε1": 3.1, "ε2": 19}, "dip_in_reflectance": {"wavelength_nm": 480, "reflectance_percent": 48}, "interband_ε2": {"0.5 eV": 91, "0.75 eV": 48, "1 eV": 35, "1.25 eV": 27, "1.5 eV": 28, "2 eV": 18, "3 eV": 20, "5 eV": 14}, "colour_CIELAB": {"L*": 76, "a*": 1, "b*": 1, "C*": 1}, "sunlight_absorbed_by_an_opaque_piece_percent": 42, "daylight_through_a_10_nm_film_percent": 23, "absorption_of_a_small_sphere_in_water_um2_per_um3": {"400 to 700 nm": 11, "700 to 1350 nm": 5.1}, "mean_interband_ε2_from_800_to_2500_nm": 39}, "structure": {"cell": {"a": 6.358}, "sites": [["Sc", "4a", 0, 0, 0], ["Nb", "4b", 0.5, 0.5, 0.5], ["Ru", "4c", 0.25, 0.25, 0.25], ["Rh", "4d", 0.75, 0.75, 0.75]], "relaxed_in": "r²SCAN", "starting_structure": "a calculated one from the Alexandria database"}, "ground_state": {"method": "r²SCAN", "program": "dft", "energy_above_hull_meV_per_atom": 104, "magnetic_order": "none"}, "notes_on_the_results": {"notes": ["The mean ε₁ first rises through zero at 1.34 eV, but with an ε₂ of 28 that is too damped to count as a plasmon. The lowest zero that is sharp, or has little loss, is the plasmon at 11.13 eV.", "Up to 8 eV, the mean ε₂ of the transitions between bands has a local peak of 25 at 3.6 eV. It is already over 1 at 0.3 eV, the lowest energy that is looked at, so no onset is given. A clear window, in which it stays under 1 just above the plasmon, is looked for only where the plasmon lies under 5 eV.", "The absorption of a small sphere of it in water has no strong, clear peak between 0.5 and 5 eV, but rises to 38 μm² per μm³ by 5 eV. The sphere's plasmon needs ε₁ near −3.5 and a small ε₂."]}, "run_times": {"this_property": ["r²SCAN single point with independent-particle optics (4 atoms, 1,024 k-points, 70 bands, k·p interpolation between the k-points): 36 s on 4 vCPUs (Intel Xeon)."]}}